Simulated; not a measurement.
{"series": "on α-cristobalite SiO₂(101) with 4.9 single silanols per nm²: first M(NtBu)₂(NMe₂)₂ binds at O–H and loses NMe₂ as HNMe₂; and in this step H₂O replaces the grafted group's NMe₂ with OH, releasing HNMe₂", "what_changes": "the central atom M", "about": "These values are gathered from the members' own records, and the series may have further members that aren't given here. A pair of members is compared in the methods that have both. The methods disagree on it if two put it in opposite orders, each by more than any stated margin, and it's otherwise too close to tell if one is within that margin. Signs are counted likewise. A percentage is null where the mean size is within the margin. Agreement between methods doesn't show that they're right.", "quantities": [{"quantity": "the barrier from the lowest earlier minimum on the surface to the saddle, in eV", "methods_and_checks": ["Plane-wave PAW DFT on slabs in the DFT code, with no zero-point terms. A learned potential proposed the structures, r²SCAN+rVV10 converged them, and any other method is a single point on those. This sort of step missed our check against measurements. Against 4 measured apparent activation energies, of silanes with silica's OH and of water with Al–CH₃, with zero-point terms added, r²SCAN+rVV10 was off by 0.27 eV on average (31% of their mean size), and too low in 2. On the same structures the error was 0.26 eV (30%) in HSE06-D3(BJ), 0.28 eV (33%) in rev-vdW-DF2, 0.48 eV (56%) in RPBE. Of 5 differences over 0.3 eV between those cases, r²SCAN+rVV10 had the right sign in 3, and was off by 0.45 eV (55%) on average. One reference was measured in supercritical CO₂, and one is our slope through two measured rates. No barrier of a metal precursor, or on a nitride, was checked. As a rough test of energies, one molecule's ligand exchanges in r²SCAN+rVV10 released this share of a whole cycle's measured heat, which includes the film's condensation: 72% for Al₂O₃. RPBE has no dispersion term, so can put a state that dispersion binds, as it does a large adsorbed molecule, far too high. The methods' agreement is therefore also counted without it."], "members": [{"member": "Mo", "r²SCAN+rVV10": 0.44, "HSE06-D3(BJ)": 0.59, "rev-vdW-DF2": 0.5, "RPBE": 0.77, "ωB97M-V": 0.53}, {"member": "W", "r²SCAN+rVV10": 0.52, "HSE06-D3(BJ)": 0.67, "rev-vdW-DF2": 0.57, "RPBE": 0.86, "ωB97M-V": 0.63}], "agreement": {"margin": 0.03, "all methods but RPBE": {"on_each_member's_sign": {"agree": 2, "disagree": 0}, "on_each_pair's_order": {"agree": 1, "disagree": 0}}, "all methods": {"on_each_member's_sign": {"agree": 2, "disagree": 0}, "on_each_pair's_order": {"agree": 1, "disagree": 0}}, "HSE06-D3(BJ) against r²SCAN+rVV10": {"on_each_member's_sign": {"agree": 2, "disagree": 0}, "on_each_pair's_order": {"agree": 1, "disagree": 0}, "mean_difference": 0.15, "mean_absolute_difference_as_percent_of_the_mean_size": 31.2, "mean_absolute_difference_in_changes_between_members_as_percent_of_their_mean_size": 0.0}, "rev-vdW-DF2 against r²SCAN+rVV10": {"on_each_member's_sign": {"agree": 2, "disagree": 0}, "on_each_pair's_order": {"agree": 1, "disagree": 0}, "mean_difference": 0.055, "mean_absolute_difference_as_percent_of_the_mean_size": 11.5, "mean_absolute_difference_in_changes_between_members_as_percent_of_their_mean_size": 12.5}, "ωB97M-V against r²SCAN+rVV10": {"on_each_member's_sign": {"agree": 2, "disagree": 0}, "on_each_pair's_order": {"agree": 1, "disagree": 0}, "mean_difference": 0.1, "mean_absolute_difference_as_percent_of_the_mean_size": 20.8, "mean_absolute_difference_in_changes_between_members_as_percent_of_their_mean_size": 25.0}, "RPBE against r²SCAN+rVV10": {"on_each_member's_sign": {"agree": 2, "disagree": 0}, "on_each_pair's_order": {"agree": 1, "disagree": 0}, "mean_difference": 0.335, "mean_absolute_difference_as_percent_of_the_mean_size": 69.8, "mean_absolute_difference_in_changes_between_members_as_percent_of_their_mean_size": 12.5}}}, {"quantity": "the largest rise on the whole way from the reactants to the products, any desorption included, in eV", "methods_and_checks": ["Plane-wave PAW DFT on slabs in the DFT code, with no zero-point terms. A learned potential proposed the structures, r²SCAN+rVV10 converged them, and any other method is a single point on those. This sort of step missed our check against measurements. Against 4 measured apparent activation energies, of silanes with silica's OH and of water with Al–CH₃, with zero-point terms added, r²SCAN+rVV10 was off by 0.27 eV on average (31% of their mean size), and too low in 2. On the same structures the error was 0.26 eV (30%) in HSE06-D3(BJ), 0.28 eV (33%) in rev-vdW-DF2, 0.48 eV (56%) in RPBE. Of 5 differences over 0.3 eV between those cases, r²SCAN+rVV10 had the right sign in 3, and was off by 0.45 eV (55%) on average. One reference was measured in supercritical CO₂, and one is our slope through two measured rates. No barrier of a metal precursor, or on a nitride, was checked. As a rough test of energies, one molecule's ligand exchanges in r²SCAN+rVV10 released this share of a whole cycle's measured heat, which includes the film's condensation: 72% for Al₂O₃. RPBE has no dispersion term, so can put a state that dispersion binds, as it does a large adsorbed molecule, far too high. The methods' agreement is therefore also counted without it."], "members": [{"member": "Mo", "r²SCAN+rVV10": 0.85, "HSE06-D3(BJ)": 0.85, "rev-vdW-DF2": 0.81, "RPBE": 0.77, "ωB97M-V": 0.85}, {"member": "W", "r²SCAN+rVV10": 0.92, "HSE06-D3(BJ)": 0.91, "rev-vdW-DF2": 0.86, "RPBE": 0.86, "ωB97M-V": 0.93}], "agreement": {"margin": 0.03, "all methods but RPBE": {"on_each_member's_sign": {"agree": 2, "disagree": 0}, "on_each_pair's_order": {"agree": 1, "disagree": 0}}, "all methods": {"on_each_member's_sign": {"agree": 2, "disagree": 0}, "on_each_pair's_order": {"agree": 1, "disagree": 0}}, "HSE06-D3(BJ) against r²SCAN+rVV10": {"on_each_member's_sign": {"agree": 2, "disagree": 0}, "on_each_pair's_order": {"agree": 1, "disagree": 0}, "mean_difference": -0.005, "mean_absolute_difference_as_percent_of_the_mean_size": 0.6, "mean_absolute_difference_in_changes_between_members_as_percent_of_their_mean_size": 14.3}, "rev-vdW-DF2 against r²SCAN+rVV10": {"on_each_member's_sign": {"agree": 2, "disagree": 0}, "on_each_pair's_order": {"agree": 1, "disagree": 0}, "mean_difference": -0.05, "mean_absolute_difference_as_percent_of_the_mean_size": 5.6, "mean_absolute_difference_in_changes_between_members_as_percent_of_their_mean_size": 28.6}, "ωB97M-V against r²SCAN+rVV10": {"on_each_member's_sign": {"agree": 2, "disagree": 0}, "on_each_pair's_order": {"agree": 1, "disagree": 0}, "mean_difference": 0.005, "mean_absolute_difference_as_percent_of_the_mean_size": 0.6, "mean_absolute_difference_in_changes_between_members_as_percent_of_their_mean_size": 14.3}, "RPBE against r²SCAN+rVV10": {"on_each_member's_sign": {"agree": 2, "disagree": 0}, "on_each_pair's_order": {"agree": 1, "disagree": 0}, "mean_difference": -0.07, "mean_absolute_difference_as_percent_of_the_mean_size": 7.9, "mean_absolute_difference_in_changes_between_members_as_percent_of_their_mean_size": 28.6}}}, {"quantity": "the saddle's energy from the gas, in eV", "methods_and_checks": ["Plane-wave PAW DFT on slabs in the DFT code, with no zero-point terms. A learned potential proposed the structures, r²SCAN+rVV10 converged them, and any other method is a single point on those. This sort of step missed our check against measurements. Against 4 measured apparent activation energies, of silanes with silica's OH and of water with Al–CH₃, with zero-point terms added, r²SCAN+rVV10 was off by 0.27 eV on average (31% of their mean size), and too low in 2. On the same structures the error was 0.26 eV (30%) in HSE06-D3(BJ), 0.28 eV (33%) in rev-vdW-DF2, 0.48 eV (56%) in RPBE. Of 5 differences over 0.3 eV between those cases, r²SCAN+rVV10 had the right sign in 3, and was off by 0.45 eV (55%) on average. One reference was measured in supercritical CO₂, and one is our slope through two measured rates. No barrier of a metal precursor, or on a nitride, was checked. As a rough test of energies, one molecule's ligand exchanges in r²SCAN+rVV10 released this share of a whole cycle's measured heat, which includes the film's condensation: 72% for Al₂O₃. RPBE has no dispersion term, so can put a state that dispersion binds, as it does a large adsorbed molecule, far too high. The methods' agreement is therefore also counted without it."], "members": [{"member": "Mo", "r²SCAN+rVV10": -0.31, "HSE06-D3(BJ)": -0.14, "rev-vdW-DF2": -0.19, "RPBE": 0.48, "ωB97M-V": -0.13}, {"member": "W", "r²SCAN+rVV10": -0.24, "HSE06-D3(BJ)": -0.06, "rev-vdW-DF2": -0.13, "RPBE": 0.57, "ωB97M-V": -0.04}], "agreement": {"margin": 0.03, "all methods but RPBE": {"on_each_member's_sign": {"agree": 2, "disagree": 0}, "on_each_pair's_order": {"agree": 1, "disagree": 0}}, "all methods": {"on_each_member's_sign": {"agree": 0, "disagree": 2}, "on_each_pair's_order": {"agree": 1, "disagree": 0}}, "HSE06-D3(BJ) against r²SCAN+rVV10": {"on_each_member's_sign": {"agree": 2, "disagree": 0}, "on_each_pair's_order": {"agree": 1, "disagree": 0}, "mean_difference": 0.175, "mean_absolute_difference_as_percent_of_the_mean_size": 63.6, "mean_absolute_difference_in_changes_between_members_as_percent_of_their_mean_size": 14.3}, "rev-vdW-DF2 against r²SCAN+rVV10": {"on_each_member's_sign": {"agree": 2, "disagree": 0}, "on_each_pair's_order": {"agree": 1, "disagree": 0}, "mean_difference": 0.115, "mean_absolute_difference_as_percent_of_the_mean_size": 41.8, "mean_absolute_difference_in_changes_between_members_as_percent_of_their_mean_size": 14.3}, "ωB97M-V against r²SCAN+rVV10": {"on_each_member's_sign": {"agree": 2, "disagree": 0}, "on_each_pair's_order": {"agree": 1, "disagree": 0}, "mean_difference": 0.19, "mean_absolute_difference_as_percent_of_the_mean_size": 69.1, "mean_absolute_difference_in_changes_between_members_as_percent_of_their_mean_size": 28.6}, "RPBE against r²SCAN+rVV10": {"on_each_member's_sign": {"agree": 0, "disagree": 2}, "on_each_pair's_order": {"agree": 1, "disagree": 0}, "mean_difference": 0.8, "mean_absolute_difference_as_percent_of_the_mean_size": 290.9, "mean_absolute_difference_in_changes_between_members_as_percent_of_their_mean_size": 28.6}}}, {"quantity": "the adsorption energy, in eV", "methods_and_checks": ["Plane-wave PAW DFT on slabs in the DFT code, with no zero-point terms. A learned potential proposed the structures, r²SCAN+rVV10 converged them, and any other method is a single point on those. This sort of step missed our check against measurements. Against 4 measured apparent activation energies, of silanes with silica's OH and of water with Al–CH₃, with zero-point terms added, r²SCAN+rVV10 was off by 0.27 eV on average (31% of their mean size), and too low in 2. On the same structures the error was 0.26 eV (30%) in HSE06-D3(BJ), 0.28 eV (33%) in rev-vdW-DF2, 0.48 eV (56%) in RPBE. Of 5 differences over 0.3 eV between those cases, r²SCAN+rVV10 had the right sign in 3, and was off by 0.45 eV (55%) on average. One reference was measured in supercritical CO₂, and one is our slope through two measured rates. No barrier of a metal precursor, or on a nitride, was checked. As a rough test of energies, one molecule's ligand exchanges in r²SCAN+rVV10 released this share of a whole cycle's measured heat, which includes the film's condensation: 72% for Al₂O₃. RPBE has no dispersion term, so can put a state that dispersion binds, as it does a large adsorbed molecule, far too high. The methods' agreement is therefore also counted without it."], "members": [{"member": "Mo", "r²SCAN+rVV10": -0.75, "HSE06-D3(BJ)": -0.73, "rev-vdW-DF2": -0.69, "RPBE": -0.29, "ωB97M-V": -0.66}, {"member": "W", "r²SCAN+rVV10": -0.76, "HSE06-D3(BJ)": -0.73, "rev-vdW-DF2": -0.7, "RPBE": -0.29, "ωB97M-V": -0.67}], "agreement": {"margin": 0.03, "all methods but RPBE": {"on_each_member's_sign": {"agree": 2, "disagree": 0}, "on_each_pair's_order": {"agree": 0, "disagree": 0, "too_close_to_tell": 1}}, "all methods": {"on_each_member's_sign": {"agree": 2, "disagree": 0}, "on_each_pair's_order": {"agree": 0, "disagree": 0, "too_close_to_tell": 1}}, "HSE06-D3(BJ) against r²SCAN+rVV10": {"on_each_member's_sign": {"agree": 2, "disagree": 0}, "on_each_pair's_order": {"agree": 0, "disagree": 0, "too_close_to_tell": 1}, "mean_difference": 0.025, "mean_absolute_difference_as_percent_of_the_mean_size": 3.3, "mean_absolute_difference_in_changes_between_members_as_percent_of_their_mean_size": null}, "rev-vdW-DF2 against r²SCAN+rVV10": {"on_each_member's_sign": {"agree": 2, "disagree": 0}, "on_each_pair's_order": {"agree": 0, "disagree": 0, "too_close_to_tell": 1}, "mean_difference": 0.06, "mean_absolute_difference_as_percent_of_the_mean_size": 7.9, "mean_absolute_difference_in_changes_between_members_as_percent_of_their_mean_size": null}, "ωB97M-V against r²SCAN+rVV10": {"on_each_member's_sign": {"agree": 2, "disagree": 0}, "on_each_pair's_order": {"agree": 0, "disagree": 0, "too_close_to_tell": 1}, "mean_difference": 0.09, "mean_absolute_difference_as_percent_of_the_mean_size": 11.9, "mean_absolute_difference_in_changes_between_members_as_percent_of_their_mean_size": null}, "RPBE against r²SCAN+rVV10": {"on_each_member's_sign": {"agree": 2, "disagree": 0}, "on_each_pair's_order": {"agree": 0, "disagree": 0, "too_close_to_tell": 1}, "mean_difference": 0.465, "mean_absolute_difference_as_percent_of_the_mean_size": 61.6, "mean_absolute_difference_in_changes_between_members_as_percent_of_their_mean_size": null}}}, {"quantity": "the reaction energy, in eV", "methods_and_checks": ["Plane-wave PAW DFT on slabs in the DFT code, with no zero-point terms. A learned potential proposed the structures, r²SCAN+rVV10 converged them, and any other method is a single point on those. This sort of step missed our check against measurements. Against 4 measured apparent activation energies, of silanes with silica's OH and of water with Al–CH₃, with zero-point terms added, r²SCAN+rVV10 was off by 0.27 eV on average (31% of their mean size), and too low in 2. On the same structures the error was 0.26 eV (30%) in HSE06-D3(BJ), 0.28 eV (33%) in rev-vdW-DF2, 0.48 eV (56%) in RPBE. Of 5 differences over 0.3 eV between those cases, r²SCAN+rVV10 had the right sign in 3, and was off by 0.45 eV (55%) on average. One reference was measured in supercritical CO₂, and one is our slope through two measured rates. No barrier of a metal precursor, or on a nitride, was checked. As a rough test of energies, one molecule's ligand exchanges in r²SCAN+rVV10 released this share of a whole cycle's measured heat, which includes the film's condensation: 72% for Al₂O₃. RPBE has no dispersion term, so can put a state that dispersion binds, as it does a large adsorbed molecule, far too high. The methods' agreement is therefore also counted without it."], "members": [{"member": "Mo", "r²SCAN+rVV10": -0.03, "HSE06-D3(BJ)": 0.02, "rev-vdW-DF2": 0.02, "RPBE": -0.32, "ωB97M-V": -0.05}, {"member": "W", "r²SCAN+rVV10": -0.03, "HSE06-D3(BJ)": 0.02, "rev-vdW-DF2": 0.02, "RPBE": -0.41, "ωB97M-V": -0.03}], "agreement": {"margin": 0.03, "all methods but RPBE": {"on_each_member's_sign": {"agree": 0, "disagree": 0, "too_close_to_tell": 2}, "on_each_pair's_order": {"agree": 0, "disagree": 0, "too_close_to_tell": 1}}, "all methods": {"on_each_member's_sign": {"agree": 0, "disagree": 0, "too_close_to_tell": 2}, "on_each_pair's_order": {"agree": 0, "disagree": 0, "too_close_to_tell": 1}}, "HSE06-D3(BJ) against r²SCAN+rVV10": {"on_each_member's_sign": {"agree": 0, "disagree": 0, "too_close_to_tell": 2}, "on_each_pair's_order": {"agree": 0, "disagree": 0, "too_close_to_tell": 1}, "mean_difference": 0.05, "mean_absolute_difference_as_percent_of_the_mean_size": null, "mean_absolute_difference_in_changes_between_members_as_percent_of_their_mean_size": null}, "rev-vdW-DF2 against r²SCAN+rVV10": {"on_each_member's_sign": {"agree": 0, "disagree": 0, "too_close_to_tell": 2}, "on_each_pair's_order": {"agree": 0, "disagree": 0, "too_close_to_tell": 1}, "mean_difference": 0.05, "mean_absolute_difference_as_percent_of_the_mean_size": null, "mean_absolute_difference_in_changes_between_members_as_percent_of_their_mean_size": null}, "ωB97M-V against r²SCAN+rVV10": {"on_each_member's_sign": {"agree": 0, "disagree": 0, "too_close_to_tell": 2}, "on_each_pair's_order": {"agree": 0, "disagree": 0, "too_close_to_tell": 1}, "mean_difference": -0.01, "mean_absolute_difference_as_percent_of_the_mean_size": null, "mean_absolute_difference_in_changes_between_members_as_percent_of_their_mean_size": null}, "RPBE against r²SCAN+rVV10": {"on_each_member's_sign": {"agree": 0, "disagree": 0, "too_close_to_tell": 2}, "on_each_pair's_order": {"agree": 0, "disagree": 0, "too_close_to_tell": 1}, "mean_difference": -0.335, "mean_absolute_difference_as_percent_of_the_mean_size": null, "mean_absolute_difference_in_changes_between_members_as_percent_of_their_mean_size": null}}}]}